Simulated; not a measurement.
{"film": "amorphous In–Ga–Zn oxide (In:Ga:Zn = 1:3:2)", "defect": "one H in an oxygen vacancy", "series": "Single H atoms in oxygen vacancies in amorphous In–Ga–Zn oxide (In:Ga:Zn = 1:3:2), from site to site", "method": "Plane-wave PAW DFT in our DFT code, at the one k-point (¼, ¼, ¼) and at the film's own fixed lattice. r²SCAN found the structures, with the middle of a smooth cutoff at 330 eV in the searches and then at 540 eV. HSE06, DD-PBE0 and HISS are single points at those structures, at 510 eV. DD-PBE0 has 1/ε∞ = 0.294 of exact exchange, by the film's calculated ε∞, and HISS is a double range-separated hybrid. An even number of electrons was relaxed without spin, and then tested for a lower magnetic state in r²SCAN, but in the hybrids only at saddles with a narrow gap. \"HSE06, relaxed\" is no single point, but has each structure converged again in HSE06. At each charge DFT relaxed starting structures about the site, and for a full shell that stayed there a learned potential proposed more. The lowest form at the site was taken, which needn't be the lowest in the cell. Where hops were searched, it then settled, step by step, into any lower minimum that it reaches with its electrons kept, either over less than 0.2 eV or, if that minimum is no hop away, by a way no higher than its lowest hop. Values are for the settled form unless they say otherwise. Only forms with the H on metal were searched, and a hydroxyl beside trapped electrons may lie lower. Further electrons count as the defect's if a metal within 4.2 Å of the H has a good share of them, so their trap may be a new bond beside it. Some starts at −1 moved metals or an O by 1 to 3 Å to make room for one, and how fast such a form arises is unknown. The learned potential followed up only the first round of those starts, and only where that gave a new or lower form. A formation energy has the Fermi level at the conduction edge, counts O from ½O₂ and H from ½H₂ at rest, and has Kumagai and Oba's correction for a charge's images. A level (q/q′) is the Fermi level at which those charges tie. Levels are counted from the same method's conduction edge in the perfect cell, with its atoms at rest, so a negative one is in the gap and a positive one in the band. That edge is at Γ, from a 2×2×2 mesh. Electrons that spread over more than a quarter of the atoms are the band's, and give no value. Atoms' shares and charges, lengths and harmonic wavenumbers are r²SCAN's. A free energy adds the ideal gas and three modes for each atom that comes or goes, and no other change in the film's vibrations or edges. To see whether the glass itself had relaxed, each full shell's form was undone, with any missing O put back in the best of up to 25 holes. A form one hop away wasn't, and may include such a gain. It's the end of one of the lowest few hops, and others may end lower. In, Ga and Zn count as bonded to O within 2.65, 2.35 and 2.5 Å, and to H within 2.45, 2.2 and 2.25. A bond to O is broken or made if it passes that by 0.15 Å on both sides. Coordinates are in Å from the O, the vacant site, the H or the middle of two H.", "film's_making": "The film is modelled by 8 cubic, periodic and stoichiometric cells of 168 atoms, with no surface and no hydrogen of their own. A learned potential cooled each from a melt, at 10 K/ps from 1,900 to 700 K, at no pressure. r²SCAN relaxed the cells to zero pressure, though a cube keeps a shear stress of about 1 GPa, and aged them: it put a vacancy (neutral, and +2) or a proton at each O, or a hydride beside each metal atom, relaxed, undid that and relaxed again, and kept any form that was over 0.04 eV lower with no O–O or metal–metal bond. A wider search can still find lower ones. A sputtered or ALD film isn't made so, and its structure may differ.", "known_errors": "At 34 sites r²SCAN's search was repeated with twice the effort and another seed. Of their 60 forms, 49 kept their energy within 0.05 eV. Seven came out lower, by up to 0.4 eV (about 30% of r²SCAN's gap), and four higher, by up to 0.75. Forms in five compositions were relaxed again in cells eight times as large, in r²SCAN at the lower cutoff and with no new search. Some bare vacancies then gave their electrons to the band, and fell by 0.4 to 1.5 eV (30% of r²SCAN's gap or more), so the small cell can hold forms that a film wouldn't. They were all three neutral ones whose filled level lay within 0.3 eV of the conduction edge, three of 13 from there to 0.7, and seven of nine at +1 within 0.6, but none of 13 deeper forms. With electrons kept at the defect, 39 levels moved by 0.05 eV (root mean square; 4% of that gap), and 81 formation energies by 0.06, but 20 others, in which more than five atoms move over 0.5 Å, by 0.18 (15%). At the same structures, 16 r²SCAN levels differed in VASP by 0.04 eV, and 40 formation energies by 0.07 (root mean squares; 3 and 5% of the gap). From each method's conduction edge, 29 levels lay on average 0.57 eV higher in r²SCAN than in the RPA with G₀W₀'s edge, and 0.40 higher in HSE06 (19 and 14% of G₀W₀'s gap). DD-PBE0's and HISS's differed from the RPA's by 2 and 5% of it (root mean squares), though their gaps are 17% wider. Those tests were made before starts that rearrange the film were added at −1. With about twice the starts, that form's energy then stayed within 0.05 eV at 11 of 16 sites, fell at two, by up to 0.7 eV (about half of r²SCAN's gap), and rose at three, by up to 0.5. In cells eight times as large, 20 forms with two electrons trapped beside one H were relaxed again too. Five of the nine whose filled level lay over r²SCAN's conduction edge or within 0.3 eV of it gave them to the band, but none of 11 deeper ones. With their electrons kept, their levels moved by 0.05 eV (root mean square; 3% of r²SCAN's gap). ", "lab_check": "We found no measured thermodynamic level or formation energy of this defect in an amorphous film, so those and their trends with composition are unchecked. In crystalline ZnO, r²SCAN makes H on an O site a shallow donor, as is observed. Five of hydrogen's harmonic wavenumbers in crystalline ZnO and In₂O₃ were 5.3% from measured ones in r²SCAN (root mean square, with the stretches' anharmonicity taken out), which just misses our bar of 5%. This defect's two were 8% low and 5% high. HSE06's gap of amorphous InGaZnO₄ is 21% under measured ones, and DD-PBE0's and HISS's are 8 to 9% over.", "cell": {"atoms": "In12 Ga36 Zn24 O96", "side_Å": 12.93, "film's_density_g/cm³": 5.48}, "site": "cell 7, site 80 (In2Ga), an O that was chosen at random, apart from its cell's others", "that_O_in_the_perfect_film": {"its_metals_(and_how_many_O_each_has)": "Ga at 1.87 Å (4 O), In at 2.07 Å (6 O), In at 2.07 Å (5 O)", "Bader_charge_e": -1.31, "electron's_potential_energy_over_the_mean_at_O_eV": 0.33, "atoms_within_3.5_Å_xyz": "O 0.00 0.00 0.00; Ga 0.05 -0.86 1.65; In 0.28 -1.66 -1.21; In -0.16 2.03 -0.41; O 0.78 -2.42 0.86; O -1.70 -1.12 2.08; O 1.45 2.00 -1.75; O 0.96 0.11 2.90; O -1.47 2.43 1.14; O -0.36 -0.40 -3.04; O 2.20 -1.19 -2.06; O -1.55 2.04 -2.04; Zn 1.34 0.57 -3.05; Ga -2.01 0.40 -2.70; O 3.20 1.00 0.72; O 1.16 3.12 1.01"}, "cell's_gap_eV": {"r²SCAN": 1.64, "HSE06": 2.83, "DD-PBE0": 3.98, "HISS": 3.75, "HSE06, relaxed": 2.88}, "calculated_static_permittivity_in_the_correction": 11.3, "charges": [{"charge": "+1", "starting_structures": "28", "hydrogen_is": "H on metal", "hydrogen": [{"nearest_O_Å": 2.841, "its_metals": "In at 1.88 Å (5 O), In at 1.95 Å (4 O)", "Bader_charge_e": -0.45}], "from_the_chosen_site_Å": 0.25, "film's_change": {"furthest_move": "Ga by 1.00 Å", "move_over_0.5_Å": "1 Ga and 3 O", "bonds_broken": "1 Ga–O", "bonds_made": "2 In–O and 1 Ga–O"}, "atoms_within_3.5_Å_xyz": "H 0.00 0.00 0.00; In 0.30 -1.66 -0.83; In -0.11 1.94 -0.21; O -1.72 -1.21 1.91; O 1.53 1.87 -1.50; O -0.25 -0.51 -2.80; O 0.87 -2.57 1.14; Ga -0.06 -1.71 2.50; O -1.47 1.91 -1.86; O -1.47 2.36 1.30; O 2.23 -1.28 -1.70; Zn 1.45 0.45 -2.80; Ga -1.92 0.28 -2.55; O -2.92 -0.90 -1.57; O -1.12 -3.10 -1.03; O 1.19 3.02 1.22; O 3.20 0.91 0.99", "H's_wavenumbers_cm⁻¹": [1470, 810, 562], "formation_energy_eV": {"r²SCAN": 3.36, "HSE06": 3.49, "DD-PBE0": 4.0, "HISS": 4.14, "HSE06, relaxed": 3.52}, "of_which_the_images'_correction_in_r²SCAN_eV": 0.13, "a_lower_form_one_hop_away": {"hop": "from H on metal to a hydroxyl", "barrier_in_r²SCAN_eV": 1.48, "formation_energy_eV": {"r²SCAN": 2.89, "HSE06": 2.89, "DD-PBE0": 3.43, "HISS": 3.65, "HSE06, relaxed": 2.91}}, "to_add_for_a_free_energy_eV": {"for its O, against 0.2 bar of O₂": {"100 °C": -0.39}, "for its H, against 0.05 bar of H₂": {"100 °C": 0.29}, "note": "Those two gases can't be in equilibrium together. In H₂, water sets a far lower potential for O, which wasn't calculated."}}, {"charge": "0", "starting_structures": "10, of which 4 gave electrons to the conduction band", "hydrogen_is": "H on metal", "hydrogen": [{"nearest_O_Å": 2.745, "its_metals": "Ga at 1.63 Å (3 O), In at 2.25 Å (4 O)", "Bader_charge_e": -0.46}], "trapped_electrons": {"of_the_highest_filled_level": "In with 4 O has 29% (and gains 0.49 e), In with 4 O has 8% (and gains 0.18 e)", "closest_of_those_metals": "In–In at 3.42 Å, against 3.80 in the perfect film"}, "from_the_chosen_site_Å": 1.26, "film's_change": {"furthest_move": "O by 1.21 Å", "move_over_0.5_Å": "1 O", "bonds_broken": "1 In–O", "bonds_made": "1 In–O"}, "trapped_electrons'_Kohn–Sham_level_eV": {"r²SCAN": -0.57, "HSE06": -1.17, "DD-PBE0": -2.17, "HISS": -1.73, "HSE06, relaxed": -1.16}, "formation_energy_eV": {"r²SCAN": 4.86, "HSE06": 4.78, "DD-PBE0": 4.85, "HISS": 5.16, "HSE06, relaxed": 4.78}}, {"charge": "−1", "starting_structures": "61, of which 30 gave electrons to the conduction band, 4 trapped their charge elsewhere in the film and 3 went to another place or bonding", "hydrogen_is": "H on metal", "hydrogen": [{"nearest_O_Å": 2.569, "its_metals": "Ga at 1.58 Å (3 O)", "Bader_charge_e": -0.45}], "trapped_electrons": {"of_the_highest_filled_level": "In with 4 O has 24% (and gains 0.76 e), In with 4 O has 15% (and gains 0.42 e)", "closest_of_those_metals": "In–In at 2.90 Å, against 3.80 in the perfect film"}, "from_the_chosen_site_Å": 1.88, "film's_change": {"furthest_move": "O by 1.42 Å", "move_over_0.5_Å": "2 O and 1 In", "bonds_broken": "1 In–O", "bonds_made": "1 In–O and 1 Zn–O"}, "atoms_within_3.5_Å_xyz": "H 0.00 0.00 0.00; Ga -0.61 -1.40 0.43; Zn -0.85 2.05 0.82; In -0.85 1.15 -2.12; O -0.27 -1.24 2.23; O 2.47 0.44 -0.91; O 0.46 2.58 -0.73; O 0.13 -2.81 -0.60; O -2.42 -1.59 0.15; O -1.96 0.95 1.97; O -2.19 1.90 -0.68; In -0.62 -1.70 -2.55; Ga 2.28 2.29 -0.69; Ga 1.44 -1.53 2.80", "H's_wavenumbers_cm⁻¹": [1802, 744, 596], "trapped_electrons'_Kohn–Sham_level_eV": {"r²SCAN": -0.86, "HSE06": -1.54, "DD-PBE0": -2.54, "HISS": -2.1, "HSE06, relaxed": -1.59}, "formation_energy_eV": {"r²SCAN": 4.5, "HSE06": 4.08, "DD-PBE0": 3.68, "HISS": 4.1, "HSE06, relaxed": 4.05}, "of_which_the_images'_correction_in_r²SCAN_eV": 0.07, "to_add_for_a_free_energy_eV": {"for its O, against 0.2 bar of O₂": {"100 °C": -0.39}, "for its H, against 0.05 bar of H₂": {"100 °C": 0.31}, "note": "Those two gases can't be in equilibrium together. In H₂, water sets a far lower potential for O, which wasn't calculated."}}], "level_(+1/−1)_from_the_conduction_edge_eV": {"r²SCAN": 0.57, "HSE06": 0.3, "DD-PBE0": -0.16, "HISS": -0.02, "HSE06, relaxed": 0.27}, "that_level_with_the_lower_forms_one_hop_away_eV": {"r²SCAN": 0.8, "HSE06": 0.6, "DD-PBE0": 0.12, "HISS": 0.22, "HSE06, relaxed": 0.57}, "stable_charge_at_the_conduction_edge,_before_any_hop": {"r²SCAN": "+1", "HSE06": "+1", "DD-PBE0": "−1", "HISS": "−1", "HSE06, relaxed": "+1"}, "those_methods_agree_on_it": false, "formation_energy_of_this_site's_vacancy_with_no_H,_before_any_settling_elsewhere,_by_charge_eV": {"+2": {"r²SCAN": 4.27, "HSE06": 4.67, "DD-PBE0": 5.71, "HISS": 5.87, "HSE06, relaxed": 4.74}, "0": {"r²SCAN": 3.35, "HSE06": 3.12, "DD-PBE0": 3.21, "HISS": 3.55, "HSE06, relaxed": 3.12}}, "energy_of_filling_it_from_H₂,_for_each_H,_with_electrons_at_the_conduction_edge_eV": {"from charge 0 to +1": {"r²SCAN": 0.01, "HSE06": 0.36, "DD-PBE0": 0.8, "HISS": 0.59, "HSE06, relaxed": 0.4}, "from charge +2 to +1": {"r²SCAN": -0.91, "HSE06": -1.19, "DD-PBE0": -1.71, "HISS": -1.73, "HSE06, relaxed": -1.22}}, "notes": ["At charge 0, in r²SCAN, the highest filled level lies over the conduction edge or within 0.6 eV of it, so in a larger cell the band may take its electrons.", "In DD-PBE0 and HISS, the other charge is the stable one after that hop."], "note_on_the_runs": "A run of rough relaxations has up to four, with the time of all and the steps of the longest.", "run_times": ["rough r²SCAN relaxations of a search, in our DFT code, 18 runs (168 atoms): 64 to 591 s each on 8 vCPUs (AMD EPYC, Intel Xeon).", "relaxations with a learned potential, and not DFT, 2 runs (168 atoms): 3 to 8 s each on one shared H100.", "rough r²SCAN relaxations of a search, in our DFT code, 25 runs (168 atoms): 163 to 2,284 s each on 4 vCPUs (AMD EPYC, Intel Xeon).", "r²SCAN relaxation and single point, in our DFT code, 3 runs (168 atoms): 225 to 862 s each on 8 vCPUs (AMD EPYC, Intel Xeon).", "single points in HSE06, DD-PBE0, HISS, with the search for lower states, in our DFT code, 2 runs (168 atoms): 38 to 60 s each on one H200.", "HSE06 relaxation and single point, in our DFT code, 2 runs (168 atoms): 23 to 30 s each on one H200.", "r²SCAN force constants by finite differences, in our DFT code, 3 runs (168 atoms): 151 to 271 s each on 8 vCPUs (AMD EPYC, Intel Xeon).", "single points in HSE06, DD-PBE0, HISS, with the search for lower states, in our DFT code, 2 runs (168 atoms): 53 to 179 s each on one H100.", "HSE06 relaxation and single point, in our DFT code, 2 runs (168 atoms): 27 to 64 s each on one H100.", "the molecule O₂ in each method, in our DFT code (2 atoms): 68 s on one H200.", "the molecule H₂ in each method, in our DFT code (2 atoms): 68 s on one H200.", "rough r²SCAN relaxations of a search, in our DFT code (168 atoms): 10 s on one H200.", "r²SCAN relaxation and single point, in our DFT code (168 atoms): 14 s on one H200.", "single points in r²SCAN, HSE06, DD-PBE0, HISS, with the search for lower states, in our DFT code (168 atoms): 137 s on one H200.", "single points in HSE06, with the search for lower states, in our DFT code (168 atoms): 41 s on one H200."]}